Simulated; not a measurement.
{"formula": "PtS", "space_group": "P4_2/mmc", "property": "shifts of the vibrations at Γ with pressure", "method": {"name": "harmonic modes at Γ, from force constants by perturbation theory in r²SCAN, in cells with 2% less and more volume, with the shape and atoms relaxed", "program": "The DFT code, with our own scripts for the modes and their slopes", "known_error": "In our tests on 14 insulators without moments, half of 62 measured slopes, all under 10 cm⁻¹ per GPa, were met within 0.4, and nine in ten within 1.1."}, "notes": ["A Grüneisen parameter is −d ln ν/d ln V, and a slope is that times the frequency over the bulk modulus, both at zero pressure and 0 K.", "In our tests, two codes' Grüneisen parameters differed by up to 0.15 for lines above 170 cm⁻¹, and mostly by up to 0.4 for those from 90 to 150, and none under 90 was compared. For a line near 90 cm⁻¹ that pressure softens fast, they were −5.9 and −4.4.", "Polar modes are taken at their transverse frequencies.", "The values leave out spin–orbit coupling."], "caution": "The crystal's structure or ground state is in some doubt; see the notes after the results.", "values": {"highest_mode_slope_cm-1_per_GPa": 4.5, "highest_mode_gruneisen_parameter": 1.29, "least_gruneisen_parameter_of_modes_from_50_cm-1": 0.7, "modes": [{"frequency_cm-1": 109, "symmetry": "Eu", "allowed_in": "infrared", "gruneisen_parameter": 0.7, "slope_cm-1_per_GPa": 0.5, "kinetic_energy_and_motion": "Pt 98%"}, {"frequency_cm-1": 164, "symmetry": "B2u", "allowed_in": "neither Raman nor infrared", "gruneisen_parameter": 1.1, "slope_cm-1_per_GPa": 1.3, "kinetic_energy_and_motion": "Pt 100%"}, {"frequency_cm-1": 318, "symmetry": "Eg", "allowed_in": "Raman", "gruneisen_parameter": 1.39, "slope_cm-1_per_GPa": 3.2, "kinetic_energy_and_motion": "S 100%"}, {"frequency_cm-1": 401, "symmetry": "A2u", "allowed_in": "infrared", "gruneisen_parameter": 1.35, "slope_cm-1_per_GPa": 4.0, "kinetic_energy_and_motion": "S 86%; stretches Pt–S"}, {"frequency_cm-1": 404, "symmetry": "Eu", "allowed_in": "infrared", "gruneisen_parameter": 1.29, "slope_cm-1_per_GPa": 3.9, "kinetic_energy_and_motion": "S 84%, Pt 16%; stretches Pt–S"}, {"frequency_cm-1": 474, "symmetry": "B1g", "allowed_in": "Raman", "gruneisen_parameter": 1.29, "slope_cm-1_per_GPa": 4.5, "kinetic_energy_and_motion": "S 100%; stretches Pt–S"}], "bulk_modulus_GPa": 136, "percent_change_of_axes_for_1_percent_of_volume": {"a": 0.47, "c": 0.05}}, "structure": {"cell": {"a": 3.495, "c": 6.112}, "sites": [["Pt", "2c", 0, 0.5, 0], ["S", "2e", 0, 0, 0.25]], "relaxed_in": "r²SCAN", "starting_structure": "a measured one from the Crystallography Open Database"}, "ground_state": {"method": "r²SCAN", "program": "dft", "energy_above_hull_meV_per_atom": 0, "magnetic_order": "none"}, "notes_on_the_results": {"notes": ["A separate calculation of its harmonic spectrum, by frozen waves, found no imaginary mode at its own wavevectors.", "The remaining notes are on the crystal's structure and ground state.", "Learned potentials relaxed some other structures of this formula and put them higher, and DFT didn't calculate them, so one may still be lower.", "At its size, the gap in r²SCAN is typically 20 to 40% too narrow, by our tests, and can be under half the real one."]}, "run_times": {"this_property": ["r²SCAN relaxation in a fixed cell, 5 runs (4 atoms, 486 k-points, 1 step): 4 s each on 4 vCPUs (AMD EPYC), summing to 20 s.", "r²SCAN DFPT Γ-point phonons with their ground state, 3 runs (4 atoms, 486 k-points): 50 to 59 s each on 16 vCPUs (AMD EPYC), summing to 2.7 min.", "Together these used 44 vCPU-minutes."]}}